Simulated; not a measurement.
{"formula": "Cr2XeF10", "space_group": "P-1", "property": "orbital make-up of the electronic states", "method": {"name": "r²SCAN+U+rVV10 (U = 1 eV on Cr), with Löwdin's projections of the states", "program": "our DFT code", "known_error": "In our tests on eleven compounds of Cr to Ni, VASP's U, which acts on other orbitals than our DFT code's, gave the d states 1 to 9 points more of the valence edge, in one made the lowest empty state another band's, and moved the d states' centre up by up to 0.4 eV and the anion's p down by up to 0.6 in the five where those were compared, while another choice of orbitals often changes a share by 10 to 60% of itself."}, "notes": ["Our DFT code projects the states on free atoms' orbitals, made orthogonal by Löwdin's method, and our own script averages over energy, so counts and shares are approximate.", "A shell's centre is the mean energy of the middle 80% of its filled states, over all its element's atoms, and its marks are the means around their 10% and 90% points. Its count includes its share of the bonds, so a formally empty shell has one too.", "What a shell has below the lowest energy that is counted, as in the 2s bands of N, O and F, is left out, so its count can be short.", "Energies are from the valence-band top, and states are counted down to −12 eV. A shell may have gaps between its marks, so its centre is a mean and needn't be a level. Weight in a distant band can pull a mark far out, and the centre too.", "The U lowers the filled states of the shell that it acts on and raises the empty ones, so these figures depend on its size.", "The shares of the highest filled and the lowest empty state are means over any states that are degenerate with them. Those within 0.3 eV can differ, since a flatter band nearby can outweigh that state.", "The rest of the states lies in shells that aren't named, such as most elements' outer s, or in no orbital, as between the atoms. Most metals' empty p shells aren't projected on, so their neighbours' counts and shares take in part of that weight.", "These states are calculated without spin–orbit coupling, which would split Xe 5p.", "The remaining notes are on the crystal's structure and ground state.", "In our tests on five chlorides and bromides, the gap in r²SCAN with a U was up to 1.5 eV too narrow. We have tested no fluoride, whose gap may be several eV too narrow.", "r²SCAN+U+rVV10 can choose the wrong magnetic order, or give one to a crystal that really has none."], "caution": "The crystal's structure or ground state is in some doubt; see the notes after the results.", "structure": {"cell": {"a": 8.356, "b": 9.118, "c": 10.274, "alpha": 77.2, "beta": 81.11, "gamma": 87.84}, "sites": [["Cr", "2i", 0.0856, 0.3406, 0.2085], ["Cr", "2i", 0.1039, 0.7443, 0.0608], ["Cr", "2i", 0.2143, 0.2522, 0.5241], ["Cr", "2i", 0.2899, 0.0802, 0.8749], ["Xe", "2i", 0.2999, 0.8784, 0.4301], ["Xe", "2i", 0.4223, 0.4843, 0.7745], ["F", "2i", 0.0554, 0.6496, 0.926], ["F", "2i", 0.0611, 0.5635, 0.1845], ["F", "2i", 0.0674, 0.1275, 0.5109], ["F", "2i", 0.0895, 0.654, 0.6744], ["F", "2i", 0.0946, 0.3886, 0.5781], ["F", "2i", 0.1066, 0.1494, 0.2291], ["F", "2i", 0.1036, 0.8394, 0.1871], ["F", "2i", 0.1306, 0.2233, 0.9204], ["F", "2i", 0.1291, 0.9287, 0.9263], ["F", "2i", 0.2213, 0.3493, 0.3395], ["F", "2i", 0.2154, 0.1389, 0.7056], ["F", "2i", 0.2541, 0.3927, 0.0827], ["F", "2i", 0.262, 0.6787, 0.4023], ["F", "2i", 0.3068, 0.7059, 0.0277], ["F", "2i", 0.3375, 0.0457, 0.0348], ["F", "2i", 0.3617, 0.0925, 0.4596], ["F", "2i", 0.405, 0.3306, 0.5222], ["F", "2i", 0.4259, 0.9627, 0.806], ["F", "2i", 0.4099, 0.7003, 0.7382], ["F", "2i", 0.4452, 0.2393, 0.8161]], "relaxed_in": "r²SCAN+U+rVV10 (U = 1 eV on Cr)", "starting_structure": "a calculated one from the Materials Project"}, "values": {"filled_shells": {"Cr 3d": {"electrons_per_atom": 3.7, "centre_eV": -3.54, "lower_mark_eV": -5.9, "upper_mark_eV": -0.3}, "Xe 5p": {"electrons_per_atom": 4.6, "centre_eV": -2.64, "lower_mark_eV": -6.1, "upper_mark_eV": -0.8}, "F 2p": {"electrons_per_atom": 5.5, "centre_eV": -3.48, "lower_mark_eV": -5.6, "upper_mark_eV": -1.8}}, "shares_within_0.3_eV_of_the_valence_band_top_percent": {"Cr 3d": 51, "F 2p": 44, "Xe 5p": 2, "the rest": 4}, "shares_within_0.3_eV_of_the_conduction_band_bottom_percent": {"Cr 3d": 65, "F 2p": 31, "the rest": 4}, "shares_of_the_highest_filled_state_percent": {"Cr 3d": 50, "F 2p": 46, "Xe 5p": 1, "the rest": 3}, "shares_of_the_lowest_empty_state_percent": {"Cr 3d": 66, "F 2p": 30, "the rest": 4}, "other_spins_edge_below_the_valence_band_top_eV": 0.01, "other_spins_edge_above_the_conduction_band_bottom_eV": 0.77, "top_and_bottom_have_opposite_spins": true}, "ground_state": {"method": "r²SCAN+U+rVV10", "program": "our DFT code", "energy_above_hull_meV_per_atom": 3, "magnetic_order": "ferrimagnetic", "kind_of_order_is_decided_in_this_method": false}, "notes_on_the_results": {"notes": ["The remaining notes are on the crystal's structure and ground state.", "The magnetic order is undecided, since the lowest states are too close to rank with confidence.", "The electrons with a U may settle in several states, and this is the lowest that a search found in this cell."]}, "run_times": {"this_property": ["Our DFT code, r²SCAN+U+rVV10 single point with density of states (52 atoms, 48 k-points, 294-point k-mesh for the density of states, spin-polarised): 18 min on 16 vCPUs (Intel Xeon)."]}}